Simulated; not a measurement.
{"formula": "ScF3", "space_group": "Pm-3m", "property": "orbital make-up of the electronic states", "method": {"name": "r²SCAN, with Löwdin's projections of the states", "program": "our DFT code", "known_error": "In our tests on 61 crystals, our DFT code and VASP agreed within 0.05 eV on a centre and 1 point on a share nine times in ten, but another choice of orbitals often changes a share by 10 to 60% of itself, and typically moves a centre by 0.1 eV, or by 0.3 for an early metal's d and 0.7 for a metal's p."}, "notes": ["Our DFT code projects the states on free atoms' orbitals, made orthogonal by Löwdin's method, and our own script averages over energy, so counts and shares are approximate.", "A shell's centre is the mean energy of the middle 80% of its filled states, over all its element's atoms, and its marks are the means around their 10% and 90% points. Its count includes its share of the bonds, so a formally empty shell has one too.", "What a shell has below the lowest energy that is counted, as in the 2s bands of N, O and F, is left out, so its count can be short.", "Energies are from the valence-band top, and states are counted down to −12 eV. A shell may have gaps between its marks, so its centre is a mean and needn't be a level. Weight in a distant band can pull a mark far out, and the centre too.", "The shares of the highest filled and the lowest empty state are means over any states that are degenerate with them. Those within 0.3 eV can differ, since a flatter band nearby can outweigh that state.", "Most metals' empty p shells aren't projected on, so their neighbours' counts and shares take in part of that weight.", "The d shell of Sc is wide enough to take in part of the neighbours' states, so its weight in the filled states can be too high.", "The remaining notes are on the crystal's structure and ground state.", "The gap of a halide in r²SCAN is typically 25 to 35% too narrow, by our tests."], "values": {"filled_shells": {"Sc 3d": {"electrons_per_atom": 1.0, "centre_eV": -2.01, "lower_mark_eV": -2.9, "upper_mark_eV": -1.0}, "F 2p": {"electrons_per_atom": 5.6, "centre_eV": -1.27, "lower_mark_eV": -2.6, "upper_mark_eV": -0.3}}, "shares_within_0.3_eV_of_the_valence_band_top_percent": {"F 2p": 100}, "shares_within_0.3_eV_of_the_conduction_band_bottom_percent": {"Sc 3d": 98, "F 2p": 2}, "shares_of_the_highest_filled_state_percent": {"F 2p": 100}, "shares_of_the_lowest_empty_state_percent": {"Sc 3d": 100}}, "structure": {"cell": {"a": 4.03}, "sites": [["Sc", "1a", 0, 0, 0], ["F", "3d", 0.5, 0, 0]], "relaxed_in": "r²SCAN", "starting_structure": "a measured one from the Crystallography Open Database"}, "ground_state": {"method": "r²SCAN", "program": "our DFT code", "energy_above_hull_meV_per_atom": 0, "magnetic_order": "none"}, "run_times": {"this_property": ["Our DFT code, r²SCAN single point with density of states (4 atoms, 6×6×6 k-mesh, 14×14×14 k-mesh for the density of states): 5 s on 4 vCPUs (Intel Xeon)."]}}